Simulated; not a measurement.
{"formula": "Na3BiPu2S6", "space_group": "C2/m", "property": "band gap", "method": {"name": "HSE06, without phonons or spin–orbit coupling", "program": "dft", "known_error": "We have no test on such magnets, and in our tests on four magnetic dioxides of actinides HSE06 missed the measured gap by 0.3 eV on average."}, "notes": ["Whether the gap is direct is judged in the zone of the magnetic cell, which is 4 times as large as the crystal's primitive cell and folds its bands.", "Spin–orbit coupling, which is left out, splits a partly filled f shell, and may change this gap markedly.", "The remaining notes are on the crystal's structure and ground state.", "A partly filled 5f shell has several states in r²SCAN, and a calculation can end in one that is up to 0.1 eV per atom above the lowest, with another gap and another ranking of the magnetic orders.", "r²SCAN puts the filled 5f levels of plutonium too high and the empty ones too low, so the real gap may be much wider than r²SCAN's.", "r²SCAN can choose the wrong magnetic order, or give one to a crystal that really has none."], "caution": "The crystal's structure or ground state is in some doubt; see the notes after the results.", "values": {"band_gap_eV": 2.83, "gap_type": "indirect", "least_direct_gap_eV": 2.87, "band_gap_with_spin_orbit_eV": null}, "structure": {"cell": {"a": 7.075, "b": 12.252, "c": 7.029, "beta": 109.6}, "sites": [["Na", "2a", 0, 0, 0], ["Na", "4g", 0, 0.3364, 0], ["Bi", "2d", 0, 0.5, 0.5], ["Pu", "4h", 0, 0.167, 0.5], ["S", "4i", 0.2421, 0, 0.7332], ["S", "8j", 0.2455, 0.3322, 0.7337]], "relaxed_in": "r²SCAN", "starting_structure": "a calculated one from the Alexandria database"}, "ground_state": {"method": "r²SCAN", "program": "dft", "energy_above_hull_meV_per_atom": 0, "band_gap_eV": 0.85, "band_gap_with_spin_orbit_eV": 0.66, "magnetic_order": "antiferromagnetic"}, "notes_on_the_results": {"notes": ["HSE06 with spin–orbit coupling isn't set up here for magnets. The change that the coupling makes in r²SCAN would leave a gap of 2.64 eV, but what it does to this partly filled shell there needn't hold in HSE06.", "The remaining notes are on the crystal's structure and ground state.", "The ground state's moments on plutonium are the spins alone, without the orbital moments that spin–orbit coupling brings. The real moments on plutonium, and their order, may be quite different, or they may vanish.", "In its magnetic order, a distortion shifts atoms by up to 0.02 Å, which is averaged out in the structure that is given.", "The ground state's band edges weren't searched for again with spin–orbit coupling, so its gap with that may be too wide."]}, "run_times": {"this_property": ["HSE06 single point with band energies, 2 runs (48 atoms, 6 k-points, bands at 7 k-points, spin-polarised): 79 min to 2.6 h each on 32 vCPUs (Intel Xeon).", "PBEsol+U single point, 2 runs (48 atoms, 4 k-points, spin-polarised): 32 s to 1.8 min each on 16 vCPUs (Intel Xeon).", "PBEsol+U search for the lowest filling of the orbitals (48 atoms, 4 k-points, spin-polarised, light settings): 5.2 min on 16 vCPUs (Intel Xeon).", "Together these used 128 vCPU-hours."]}}